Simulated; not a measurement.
{"formula": "Sc2Ag2Zn15", "space_group": "R-3m", "property": "electric field gradients and quadrupole couplings", "method": {"name": "r²SCAN", "program": "dft", "known_error": "In our tests on 74 crystals, 83 quadrupole couplings of various elements lay typically 10% from the measured ones, and within 25% four times in five, though small ones can be far off."}, "notes": ["The gradients are for atoms at rest. Vzz is the tensor's principal value of largest size. A coupling is the size of eQVzz/h, for the isotope's tabulated quadrupole moment Q (Stone, IAEA, INDC(NDS)-0833, 2021). A site's number counts its element's sites in the structure's order."], "caution": "Some of these results are doubtful; see the notes after them.", "values": {"sites": {"Sc": {"Vzz_1e21_V_per_m2": -0.06, "asymmetry": 0.0, "Vzz_axis": "along c (towards a neighbouring Ag)", "isotope": "45Sc", "quadrupole_coupling_size_MHz": 0.346, "highest_NQR_line_MHz": 0.074}, "Ag": {"Vzz_1e21_V_per_m2": 2.66, "asymmetry": 0.0}, "Zn1": {"Vzz_1e21_V_per_m2": -0.99, "asymmetry": 0.81, "isotope": "67Zn", "quadrupole_coupling_size_MHz": 2.92, "highest_NQR_line_MHz": 0.797}, "Zn2": {"Vzz_1e21_V_per_m2": 2.66, "asymmetry": 0.62, "isotope": "67Zn", "quadrupole_coupling_size_MHz": 7.86, "highest_NQR_line_MHz": 2.21}, "Zn3": {"Vzz_1e21_V_per_m2": 1.3, "asymmetry": 0.84, "isotope": "67Zn", "quadrupole_coupling_size_MHz": 3.84, "highest_NQR_line_MHz": 1.04}}}, "structure": {"cell": {"a": 8.834, "c": 12.862}, "sites": [["Sc", "6c", 0, 0, 0.3432], ["Ag", "6c", 0, 0, 0.1086], ["Zn", "9d", 0.5, 0, 0.5], ["Zn", "18f", 0.3035, 0, 0], ["Zn", "18h", 0.1604, 0.8396, 0.4866]], "relaxed_in": "r²SCAN", "starting_structure": "a calculated one from the Alexandria database"}, "ground_state": {"method": "r²SCAN", "program": "dft", "energy_above_hull_meV_per_atom": 4, "magnetic_order": "none"}, "notes_on_the_results": {"notes": ["At Sc, a coarser mesh of k-points changes the gradient by 31%.", "At Ag, Zn1, Zn2 and Zn3, a coarser mesh of k-points may change the gradient by up to a quarter, or by 0.04 × 10²¹ V/m² where it is small.", "Where the asymmetry is near 1, Vzz's sign and axis say little."]}, "run_times": {"this_property": ["r²SCAN single point with electric field gradients, 2 runs (19 atoms): 17 s (400 k-points) and 24 s (704 k-points) on 16 vCPUs (AMD EPYC)."]}}